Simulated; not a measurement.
{"formula": "Si3N4", "space_group": "P6_3/m", "property": "point defect", "of": {"defect": "Ga on Si's site"}, "method": {"name": "HSE06 supercell at one k-point, with the atoms relaxed from where r²SCAN left them after a search in PBEsol, and corrected for its size, with r²SCAN's changes of energy in a larger supercell of 168 atoms", "program": "VASP 6.6.1, with our DFT code for the band gap and the permittivities, and pydefect 0.10.1 for the correction", "known_error": "Only two deep acceptors' levels were checked, which were 0.06 and 0.13 eV deeper than measured; those tests had no larger supercell and no relaxation in the hybrid. This method failed a later check on impurities of many sorts, though it would have passed without the cases in Ge. It missed 11 of 52 measured levels, and we allowed at most a fifth. With each missed one put at a band edge, it was off by 17% of the gap on average, and a guess of mid-gap by 24%. That leaves out 54 more, which it hadn't settled or hadn't been run for. Of the 33 in hosts other than Ge it missed 2, and was off by 9%, against that guess's 24%."}, "notes": ["No charge more negative than −1 was calculated, so any level at which this Ga takes electrons into its own s shell is missing. Only the nearest neighbours are listed, so longer bonds may be left out.", "The remaining notes are on the crystal's structure and ground state.", "The gap in r²SCAN is typically 20 to 30% too narrow, by our tests."], "caution": "Some of these results are doubtful; see the notes after them.", "structure": {"cell": {"a": 7.606, "c": 2.906}, "sites": [["Si", "6h", 0.1755, 0.4061, 0.25], ["N", "2c", "1/3", "2/3", 0.25], ["N", "6h", 0.3303, 0.2991, 0.25]], "relaxed_in": "r²SCAN", "starting_structure": "a measured one from the Crystallography Open Database"}, "values": {"host_band_gap_eV": 5.77, "stable_charges": [0, -1], "further_charges_may_be_stable": true, "transition_levels": [{"charges": "0/-1", "above_valence_band_eV": 0.69, "below_conduction_band_eV": 5.08}], "capture_of_a_carrier": {"charge_before": 0, "captures": "electron", "zero_phonon_line_eV": 5.08, "relaxation_energy_eV": 0.86, "mean_phonon_energy_meV": 87, "huang_rhys_factor": 9.9, "classical_barrier_to_nonradiative_capture_eV": 5.15, "emission_peak_if_radiative_eV": 4.22, "emission_width_at_300_K_eV": 0.67}}, "ground_state": {"method": "r²SCAN", "program": "our DFT code", "energy_above_hull_meV_per_atom": 0, "magnetic_order": "none"}, "notes_on_the_results": {"notes": ["Charges from +1 to −1 were calculated, in a supercell of 84 atoms whose images lie 9.6 Å apart. There, at one mean-value k-point, away from Γ, VASP relaxed 13 defect structures with PBEsol, and then, with r²SCAN, the best at each charge that the defect held. A relaxation stops, often at its first step in the second functional, once it is predicted to gain under 4 meV more in the first or 8 meV in the second, and that gain is counted. One that runs out of steps may have up to 50 meV left. The size correction (after Kumagai and Oba) uses a static permittivity of 7.7.", "VASP then relaxed the perfect cell and three of the defect's structures in HSE06, on the same lattice. The perfect cell's atoms hardly moved. The valence-band top is the perfect cell's highest level, moved by r²SCAN's step from its k-point to the true top, and the gap of 5.8 eV is HSE06's by our DFT code.", "With r²SCAN, VASP also relaxed the states that are stable or nearly so in a larger supercell, of 168 atoms whose images lie 13.2 Å apart, and corrected them likewise. That changed their energies by −0.01 eV at 0 and −0.01 eV at −1. HSE06 wasn't run in that cell, and its energies at those charges are given the same changes.", "As the Fermi level rises through the gap, the defect's charge goes from 0 to −1. (0/−1) lies 0.69 eV above the valence-band top and 5.08 eV below the conduction-band bottom. No positive state was found to be stable in the gap.", "Counting from the valence-band top, the study from r²SCAN's energies, in the same gap, has (0/−1) at 0.90 eV.", "At a charge of −1, it has 4 N at 1.87 Å, where Si had 4 N at 1.73 Å. At a charge of 0, with one unpaired electron and 63% of the atoms' spin on one N, it has 4 N at 1.85 to 1.95 Å, where Si had 4 N at 1.73 Å.", "At a charge of +1 the run of a structure that isn't among the stable ones in r²SCAN didn't finish soundly, and is left out.", "The defect's own relaxation in HSE06 gained 0.03 eV at 0 and 0.00 eV at −1.", "At a charge of 0 the defect can capture an electron from the conduction-band bottom, which frees 5.08 eV. The atoms then move, by 1.2 amu^½ Å in mass-weighted distance, and give 0.86 eV to phonons, so the emission peaks at 4.22 eV. Of that relaxation, 0.24 eV is the correction for the cell's size, mostly for the ions' polarisation beyond it. The motion and its forces are only those within the cell. By the forces that set off that motion, the phonons' mean energy is 87 meV, and so the Huang–Rhys factor is 9.9. That makes the band 0.65 eV wide at half its height in the cold, and 0.67 eV at 300 K. The two states' parabolas cross 5.1 eV up, which is the classical barrier to capture without light. Any error in HSE06's gap passes into these energies. Stiff modes rule the phonons' mean energy, so the Huang–Rhys factor is a lower bound. In our one test, HSE06 put the emission of C in GaN 0.6 eV too low.", "HSE06 often makes so wide a gap too narrow, by a few tenths of an eV or, in the widest, by over 2 eV, so levels may lie further from one edge or both than is given, and one just inside the true gap may be missed.", "The functionals r²SCAN, HSE06 and DD-RSH-CAM agree that this defect can turn negative (an acceptor level), and that it is stable at a charge of 0 and −1. A level counts here however deep it is, and needn't dope the crystal. Further charges may be stable in each. The one level that can be compared is (0/−1): r²SCAN, HSE06 and DD-RSH-CAM put it 16%, 12% and 21% of the way up their gaps, and differ by 9% of the gap. These results aren't independent: each hybrid starts from r²SCAN's structures and spins and tries no other charge, and r²SCAN takes HSE06's band edges.", "Across a series of dopants on Si's site in this crystal, r²SCAN, HSE06 and DD-RSH-CAM mostly agree on the trend of the levels that all three give as values. Among 17 dopants, 121 pairs of those levels have the same charges and lie at least 5% of the gap apart in some functional, and all three put 120 of these pairs in the same order. That leaves out any level that one of them doesn't settle, on which they may agree less. On whether a dopant can turn positive, negative, both or neither anywhere in the gap, they agree for 11 of the 12 whose stable charges all three give."]}, "run_times": {"this_property": ["Our DFT code, r²SCAN single point (14 atoms, 72 k-points): 5 s on 4 vCPUs (AMD EPYC).", "Our DFT code, HSE06 single point with band energies (14 atoms, 63 k-points, bands at 6 k-points): 34 s on 16 vCPUs (AMD EPYC).", "Our DFT code, r²SCAN single point with band energies (14 atoms, 160 k-points, bands at 4 k-points): 6 s on 4 vCPUs (AMD EPYC).", "Our DFT code, r²SCAN DFPT Γ-point phonons, permittivity and Born charges with their ground state (14 atoms, 72 k-points, further k-points of its own for the field's response): 18 s on 16 vCPUs (AMD EPYC).", "pydefect, finite-size charge corrections, 17 runs: 2 to 3 s each on 4 vCPUs (AMD EPYC), summing to 48 s.", "Its runs, timed or not, include those on the perfect crystal, and the semilocal search for the defect's structures."]}}